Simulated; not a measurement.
{"formula": "ZrGeTe4", "space_group": "Cmc2_1", "property": "relaxed structure and ground state", "method": {"name": "r²SCAN", "program": "ABINIT 10.8.3", "in_general": "The crystal is relaxed with density functional theory in ABINIT, a plane-wave PAW code, using r²SCAN, a meta-GGA functional, with spin. DFT starts from a learned potential's guess (PET-MAD or PET-OMat) where that lies near the starting structure, and from the starting structure too where the guess goes far. A few collinear magnetic orders are tried wherever a moment survives, and the relaxation keeps the starting symmetry unless such an order lowers it. All this is at 0 K, for perfectly ordered crystals, without zero-point energy, spin–orbit coupling, a Hubbard U or long-range dispersion forces. ABINIT's PAW files are the JTH set, which was made with PBE.", "caveats": ["Spin–orbit coupling, which is left out, may narrow or close this gap. In our tests on 257 tellurides, pooled over methods from PBE and r²SCAN to hybrids and G₀W₀, it took 0.2 eV off the gap in the median, and up to 0.6."]}, "values": {"volume_Å3_per_atom": 31.42, "density_g_per_cm3": 5.94, "formation_energy_eV_per_atom": -0.598, "band_gap_eV": 0.57, "least_direct_gap_eV": 0.67, "magnetic_order": "none"}, "structure": {"cell": {"a": 4.032, "b": 16.774, "c": 11.15}, "sites": [["Zr", "4a", 0, 0.1553, 0], ["Ge", "4a", 0, 0.2712, 0.1914], ["Te", "4a", 0, 0.1245, 0.7264], ["Te", "4a", 0, 0.224, 0.4232], ["Te", "4a", 0, 0.3964, 0.6847], ["Te", "4a", 0, 0.4743, 0.4685]], "relaxed_in": "r²SCAN", "starting_structure": "a measured one from the Crystallography Open Database", "before_relaxation": {"space_group": "Cmc2_1", "cell": {"a": 3.979, "b": 15.93, "c": 10.996}, "sites": [["Zr", "4a", 0, 0.1516, 0], ["Ge", "4a", 0, 0.2722, 0.1904], ["Te", "4a", 0, 0.1187, 0.7267], ["Te", "4a", 0, 0.221, 0.4236], ["Te", "4a", 0, 0.4, 0.6875], ["Te", "4a", 0, 0.4846, 0.4709]]}}, "measured": ["Measured at 150 K: a = 3.979 Å, b = 15.930 Å and c = 10.996 Å (Lee et al., Acta Crystallographica E, 2007; COD 2215468). The relaxed volume is 8.2% larger. In the measured cell, the relaxed fractional coordinates put every atom within 0.17 Å of its measured place."], "notes_on_the_results": {"notes": ["Relaxed ZrGeTe₄: space group Cmc2_1, 12 atoms in the primitive cell, 31.42 Å³ per atom, 5.94 g/cm³", "Neighbours: Zr has 1 Ge at 2.89 Å and 7 Te at 2.98 to 3.09 Å. Ge has 5 Te (3 at 2.70 and 2 at 3.46 Å) and 1 Zr at 2.89 Å [2 more Te at 3.61 Å]. Te1 has 2 Ge at 2.70 Å (97° apart) and 1 Zr at 3.09 Å. Te2 has 1 Ge at 2.70 Å and 2 Zr at 2.98 Å. Te3 has 1 Te at 2.74 Å, 2 Zr at 3.01 Å and 2 Ge at 3.46 Å. Te4 has 1 Te at 2.74 Å and 2 Zr at 2.99 Å.", "The strongest bonds, judged by their lengths, form layers, and the shortest contact between those is Te–Te at 3.84 Å.", "DFT ends in this structure both from the starting structure and from a learned potential's guess.", "Formation energy: −0.598 eV per atom, from ω-Zr (space group P6/mmm, lower in r²SCAN than its usual form), Ge (space group Fd-3m) and trigonal Te (space group P3_121).", "Magnetism: no moments survive from a start with parallel spins.", "Band gap (r²SCAN): 0.57 eV, indirect, from the zone-boundary point k = (0, 1, 0) to the zone-boundary point k = (0, 0, 0.5). The least direct gap is 0.67 eV, at the zone-boundary point k = (0, 1, 0). Spin–orbit coupling, which is left out, may narrow or close this gap. In our tests on 257 tellurides, pooled over methods from PBE and r²SCAN to hybrids and G₀W₀, it took 0.2 eV off the gap in the median, and up to 0.6. Here k is in the reciprocal axes of the conventional cell."]}, "run_times": {"this_calculation": ["ABINIT, r²SCAN single point, 4 runs (12 atoms): from 7.0 min (20 k-points, spin-polarised, light settings) to 13 min (80 k-points) on 16 vCPUs (AMD EPYC), summing to 40 min.", "The learned potential PET-OMat, finite-difference Hessian to precondition DFT's relaxation, 3 runs (12 atoms): 10 to 12 s each on 4 vCPUs (AMD EPYC), summing to 33 s.", "ABINIT, r²SCAN relaxation, 3 runs (12 atoms): from 23 min (20 k-points, 5 steps) to 47 min (48 k-points, 5 steps) on 16 vCPUs (AMD EPYC), summing to 98 min.", "ABINIT, r²SCAN single point with band energies (12 atoms, 81 k-points, bands at 81 k-points): 23 min on 16 vCPUs (AMD EPYC).", "Together these used 43 vCPU-hours."]}}